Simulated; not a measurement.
{"formula": "SrBi5O9", "space_group": "P1", "property": "refractive index and optical absorption", "method": {"name": "r²SCAN+rVV10 by independent particles, moved to HSE06's gap, without excitons, local fields, phonons or spin–orbit coupling", "program": "dft", "known_error": "We have no test on magnets, and in our tests on 54 other crystals with direct gaps over 1.2 eV, it missed the refractive index measured below the gap by 3% on average."}, "notes": ["Spin–orbit coupling, which is left out, may change the gap and this spectrum.", "The onsets share the error of HSE06's gap. We have no test on such magnets, and in our tests on 44 magnetic insulators of 3d metals HSE06 missed the measured gap by 0.7 eV on average.", "The remaining notes are on the crystal's structure and ground state.", "The ground state's band edges weren't searched for again with spin–orbit coupling, so its gap with that may be too wide. The ground state's two gaps alone don't show whether spin–orbit coupling has inverted the bands.", "Where the moments lie on non-metals, the gap in r²SCAN+rVV10 can be far narrower than a hybrid functional's.", "r²SCAN+rVV10 can choose the wrong magnetic order, or give one to a crystal that really has none."], "caution": "Some of these results are doubtful; see the notes after them.", "structure": {"cell": {"a": 4.06, "b": 6.722, "c": 9.657, "alpha": 81.25, "beta": 77.74, "gamma": 89.13}, "sites": [["Sr", "1a", 0, 0, 0], ["Bi", "1a", 0.1295, 0.4011, 0.653], ["Bi", "1a", 0.3332, 0.1252, 0.33], ["Bi", "1a", 0.5155, 0.4981, 0.9953], ["Bi", "1a", 0.6625, 0.9061, 0.6658], ["Bi", "1a", 0.8094, 0.5855, 0.314], ["O", "1a", -0.0066, 0.3629, 0.8713], ["O", "1a", 0.1844, 0.0665, 0.6827], ["O", "1a", 0.3303, 0.4829, 0.2716], ["O", "1a", 0.4497, 0.1697, 0.1063], ["O", "1a", 0.567, 0.8559, 0.8843], ["O", "1a", 0.5863, 0.5739, 0.6597], ["O", "1a", 0.7641, 0.2659, 0.41], ["O", "1a", 0.8367, 0.9106, 0.2909], ["O", "1a", 0.9124, 0.613, 0.09]], "relaxed_in": "r²SCAN+rVV10", "starting_structure": "a calculated one from the Alexandria database"}, "values": {"refractive_index_at_long_wavelengths": 2.39, "electronic_permittivity": 5.73, "refractive_index_at_589_nm": 2.34, "refractive_index_at_589_nm_by_polarisation": {"at 12° from a": 2.22, "at 28° from c": 2.33, "at 24° from b": 2.47}, "birefringence_at_long_wavelengths": 0.293, "birefringence_at_589_nm": 0.25, "abbe_number": null, "onset_of_direct_absorption_at_1_per_μm_eV": 1.61, "onset_above_band_gap_eV": 0.03, "onset_of_direct_absorption_at_10_per_μm_eV": 1.68, "direct_absorption_at_589_nm_per_μm": 3.1, "efficiency_of_an_ideal_solar_cell_0.5_μm_thick_by_direct_absorption_percent": 28.7}, "ground_state": {"method": "r²SCAN+rVV10", "program": "dft", "energy_above_hull_meV_per_atom": 95, "magnetic_order": "antiferromagnetic", "kind_of_order_is_decided_in_this_method": false}, "notes_on_the_results": {"notes": ["Every transition is moved up by 0.77 eV, which makes the least direct gap 1.61 eV, as in HSE06. The band gap in HSE06 is 1.57 eV, and without phonons nothing is absorbed between the two.", "The transition across r²SCAN+rVV10's least direct gap is weak: its Kane energy 2|p|²/m is 0.10 eV, as a mean over polarisations. The first transition at that point whose mean Kane energy is 1 eV or more lies 2.47 eV higher. But absorption is strong just above that gap, so the transition across the least direct gap doesn't describe the edge.", "Some polarisation reaches 1 per μm at 1.61 eV, and at 1.69 eV all of them do, a spread of 0.08 eV. The first polarisation lies at 24° from b and the last perpendicular to the ab plane, 88° apart.", "Up to 9 eV, the mean ε₂, smoothed, has peaks of 2.3 at 1.7 eV, 6.5 at 6.7 eV and 6.5 at 7.9 eV.", "Light of 589 nm lies above the direct gap, so the index there is the real part of a complex one, which we haven't tested and which can change fast with the wavelength. The mean index rises by 0.2217 from 656 to 486 nm, for an Abbe number of 6.1, which doesn't count, since the crystal absorbs at or near those wavelengths.", "Sunlight (AM1.5G) offers 26.4 mA/cm² above the band gap of 1.57 eV, of which a film 500 nm thick on a mirror, with no reflection at its front, absorbs 24.5. With only the radiative loss of a perfect absorber with that gap, a film's efficiency would be 28.7%.", "In a magnet one shift for all transitions is crude, and those within an ion's own shell, which colour many such crystals, are missing. Local fields would lower the index and the absorption most for light polarised perpendicular to its layers. In our tests on four layered semiconductors, that index less the one within the layers was 0.2 to 0.6 too high, so a large birefringence may be half the real one, and a small one many times too small or of the wrong sign. With Bi, spin–orbit coupling could lower the edge by as much as 1.2 eV. If p, d or f levels of Bi form a band edge, spin–orbit coupling mixes them, which can brighten a weak or forbidden transition, though not one that parity forbids, and can shrink the spread between polarisations.", "The remaining notes are on the crystal's structure and ground state.", "Learned potentials relaxed some other structures of this formula and put them higher, and DFT didn't calculate them, so one may still be lower.", "The magnetic order is undecided, since the lowest states are too close to rank with confidence.", "The gap depends on the order: in r²SCAN+rVV10 and on the same k-points, another state, with a net moment of 1.0 μB per formula unit, has a gap that is 0.34 eV narrower."]}, "run_times": {"this_property": ["HSE06 single point with band energies (30 atoms, 20 k-points, bands at 8 k-points, spin-polarised): 2.6 min on 32 vCPUs (AMD EPYC).", "r²SCAN+rVV10 single point with independent-particle optics, 2 runs (30 atoms, 81 k-points, spin-polarised): 3.2 min (1 k-point for the optics, 50 empty bands) and 56 min (113 empty bands) on 16 vCPUs (AMD EPYC).", "Together these used 17 vCPU-hours."]}}